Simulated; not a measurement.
{"formula": "KZn2TlSb2", "space_group": "P-3m1", "property": "spin–orbit splittings at the band edges", "method": {"name": "r²SCAN with spin–orbit coupling", "program": "dft", "known_error": "In our tests on 11 semiconductors with no atom heavier than tellurium, r²SCAN's split-off energies were typically 5% under the measured ones (in Carrier and Wei, arXiv:cond-mat/0403409), while its gaps are usually too narrow, and its spin splittings have had only one test against measurement (Sakano et al., arXiv:1205.3005)."}, "notes": ["The bands, and so the gap, were made self-consistent with spin–orbit coupling, with no atom moved.", "The crystal has an inversion, which with time reversal keeps every level twofold, so no band's spins are split.", "Coordinates of k are in the reciprocal axes of the conventional cell.", "The remaining notes are on the crystal's structure and ground state.", "Without spin–orbit coupling, a narrow gap in r²SCAN+rVV10 of a compound of Sb, Te, Hg or Tl can be too wide as well as too narrow.", "With spin–orbit coupling a gap in r²SCAN+rVV10 is usually too narrow, so it needn't be nearer the real one than the gap without."], "values": {"r²SCAN_gap_without_the_coupling_eV": 0.74, "r²SCAN_gap_with_the_coupling_eV": 0.58, "valence_top_at": "near k = (0.02, 0.01, 0.5)", "conduction_bottom_at": "L", "valence_spin_splitting_meV": 0, "valence_spin_splitting_coefficient_α_eV_Å": 0, "conduction_spin_splitting_meV": 0, "conduction_spin_splitting_coefficient_α_eV_Å": 0}, "structure": {"cell": {"a": 4.497, "c": 10.15}, "sites": [["K", "1a", 0, 0, 0], ["Zn", "2d", "1/3", "2/3", 0.2638], ["Tl", "1b", 0, 0, 0.5], ["Sb", "2d", "1/3", "2/3", 0.7449]], "relaxed_in": "r²SCAN+rVV10", "starting_structure": "a calculated one from the Alexandria database"}, "ground_state": {"method": "r²SCAN+rVV10", "program": "dft", "energy_above_hull_meV_per_atom": 17, "magnetic_order": "none"}, "notes_on_the_results": {"notes": ["Without the coupling, neither edge is a threefold level that lies clear of the other bands, so no split-off energy is given."]}, "run_times": {"this_property": ["r²SCAN single point, 2 runs (6 atoms): 6 s (75 k-points) and 8 s (243 k-points) on 4 vCPUs.", "r²SCAN single point with band energies, 4 runs (6 atoms, 144 k-points): from 6 s (bands at 12 k-points) to 17 s (bands at 113 k-points) on 4 vCPUs, summing to 39 s.", "r²SCAN+SOC single point with band energies (6 atoms, 108 k-points, with a search for the band edges over many further k-points): 4 s on 16 vCPUs (Intel Xeon).", "Together these used 4.6 vCPU-minutes."]}}